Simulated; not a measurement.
{"formula": "Cd3BeS4", "space_group": "I-42m", "property": "point defect", "of": {"defect": "S on Cd's site", "site": ["Cd", "2a", 0, 0, 0]}, "method": {"name": "HSE06 supercell at one k-point, with the atoms held where r²SCAN left them after a search in PBEsol, and corrected for its size", "program": "VASP 6.6.1, with our DFT code for the band gap and the permittivities, and pydefect 0.10.1 for the correction"}, "notes": ["Only the nearest neighbours are listed, so longer bonds may be left out.", "The remaining notes are on the crystal's structure and ground state.", "The gap in r²SCAN is typically 20 to 30% too narrow, by our tests."], "caution": "Some of these results are doubtful; see the notes after them.", "structure": {"cell": {"a": 5.634, "c": 11.119}, "sites": [["Cd", "2a", 0, 0, 0], ["Cd", "4d", 0, 0.5, 0.25], ["Be", "2b", 0, 0, 0.5], ["S", "8i", 0.2186, 0.2186, 0.3887]], "relaxed_in": "r²SCAN", "starting_structure": "a calculated one from the Alexandria database"}, "values": {"host_band_gap_eV": 2.71, "stable_charges": null, "transition_levels": [{"charges": "+3/+1", "above_valence_band_eV": null, "below_conduction_band_eV": null}, {"charges": "+1/0", "above_valence_band_eV": 0.64, "below_conduction_band_eV": 2.06}, {"charges": "0/-1", "above_valence_band_eV": 1.9, "below_conduction_band_eV": 0.8}, {"charges": "-1/-2", "above_valence_band_eV": 2.04, "below_conduction_band_eV": 0.67}]}, "ground_state": {"method": "r²SCAN", "program": "our DFT code", "energy_above_hull_meV_per_atom": 32, "magnetic_order": "none"}, "notes_on_the_results": {"notes": ["Charges from +4 to −2 were calculated, in a supercell of 48 atoms whose images lie 10.5 Å apart. There, at one mean-value k-point, away from Γ, VASP relaxed 26 defect structures with PBEsol, and then, with r²SCAN, the best at each charge that the defect held. A relaxation stops, often at its first step in the second functional, once it is predicted to gain under 4 meV more in the first or 8 meV in the second, and that gain is counted. One that runs out of steps may have up to 50 meV left. The size correction (after Kumagai and Oba) uses a static permittivity of 8.9 to 9.2 by axis. Of two sites it is on the one that is lowest at a charge of +4, by 0.02 eV in PBEsol. Its other charges were started only there, and on another site its levels may differ.", "VASP then ran HSE06 on seven of the defect's structures and on the perfect cell, with the atoms held. Those are the states that were stable in r²SCAN or might become so, and the hybrid hasn't tested any other charge. The valence-band top is the perfect cell's highest level, moved by r²SCAN's step from its k-point to the true top, and the gap of 2.7 eV is HSE06's by our DFT code.", "At a charge of +2 it was run only without spin, between two states that have spin. So a lower state there may have been missed, and the level that skips it isn't settled.", "As the Fermi level rises through the gap, the defect's charge seems to go from +3 to +1, then 0, then −1, then −2. (+3/+1) isn't settled, and came out 0.43 eV above the valence-band top and 2.27 eV below the conduction-band bottom. It takes more than one electron at once (negative U), and there the charge +2 lies 0.24 eV higher. (+1/0) lies 0.64 eV above the valence-band top and 2.06 eV below the conduction-band bottom. (0/−1) lies 1.90 eV above the valence-band top and 0.80 eV below the conduction-band bottom. (−1/−2) lies 2.04 eV above the valence-band top and 0.67 eV below the conduction-band bottom.", "Counting from the valence-band top, the study from r²SCAN's energies, in the same gap, has (+3/+1) at 0.30 eV; (+1/0) at 0.68 eV; (0/−1) at 1.87 eV; (−1/−2) at 2.01 eV.", "At a charge of +3, with one unpaired electron and 77% of the atoms' spin on two S, it has 2 S at 2.08 Å, where Cd had 4 S at 2.56 Å (of which 2 S are now 3.02 to 3.55 Å away), and lies 0.4 Å off the site, and 2 S atoms have moved 0.7 to 0.8 Å off their sites, and two S have formed a bond of 2.10 Å. At a charge of +1, with one unpaired electron and 79% of the atoms' spin on three S, it has 2 S at 2.11 Å, where Cd had 4 S at 2.56 Å (of which 2 S are now 3.03 Å away), and lies 0.5 Å off the site. At a charge of 0, it has 3 S at 2.10 to 2.61 Å, where Cd had 4 S at 2.56 Å (of which 1 S is now 3.36 Å away), and lies 0.8 Å off the site. At a charge of −1, with one unpaired electron and 59% of the atoms' spin on one S, it has 1 S at 2.05 Å, where Cd had 4 S at 2.56 Å (of which 3 S are now 2.86 to 3.42 Å away), and lies 1.0 Å off the site. At a charge of −2, it has 1 S at 2.16 Å and 1 Cd at 2.62 Å, where Cd had 4 S at 2.56 Å (of which 3 S are now 3.19 to 3.48 Å away), and lies 1.6 Å off the site, and one S atom has moved 1.0 Å away from the defect's site.", "The charge −1 is stable by only 0.07 eV, which is within this method's error, so it may not be stable at all. HSE06 often makes so wide a gap too narrow, by a few tenths of an eV or, in the widest, by over 2 eV, so levels may lie further from one edge or both than is given, and one just inside the true gap may be missed."], "on_the_method": {"known_error": "This sort of defect wasn't checked systematically, but donors' levels deeper than 0.1 eV were 0.3 eV from measured ones on average, and anion vacancies' 0.5 eV."}}, "run_times": {"this_property": ["Our DFT code, r²SCAN single point (8 atoms, 75 k-points): 5 s on 4 vCPUs (AMD EPYC 9R45).", "Our DFT code, HSE06 single point with band energies (8 atoms, 75 k-points, bands at 2 k-points): 43 s on 16 vCPUs (Intel Xeon).", "Our DFT code, r²SCAN single point with band energies (8 atoms, 5×5×5 k-mesh, bands at 4 k-points): 8 s on 4 vCPUs (Intel Xeon Platinum 8175M).", "Our DFT code, r²SCAN DFPT Γ-point phonons, permittivity and Born charges with their ground state (8 atoms, 5×5×5 k-mesh, further k-points of its own for the field's response): 28 s on 16 vCPUs (AMD EPYC).", "pydefect, finite-size charge corrections, 33 runs: 2 to 3 s each on 4 vCPUs, summing to 80 s.", "Its runs, timed or not, include those on the perfect crystal, and the semilocal search for the defect's structures."]}}